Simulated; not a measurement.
{"material": "Pb(001) on Si-ended Mo₃Si(110) (A15 structure)", "family": "metal films on silicides and a germanide", "design": {"metal": "Pb(001)", "substrate": "Mo3Si(110):Si"}, "interface": "Pb(001) on Si-ended Mo₃Si(110) (A15 structure)", "metal_structure": "fcc", "model": "A clean film on a clean face, at 0 K. It is strained to a common cell with at least six of its atoms to a layer, and never to a smaller one or a multiple of that, even where the two lattices match, so it usually meets the face at many different sites. The work of adhesion is the work to part them, or twice the metal's surface energy if that is less. The contact angle follows from it by the Young–Dupré equation.", "method": "r²SCAN+rVV10 with PAW at 450 eV, in the DFT code. The learned potential PET-MAD searched for the face's reconstruction and the film's placing, and DFT relaxed the lowest that it found, with the ceramic's lower half held and the film's outer layers rigid. There is no dipole correction. Each material's crystal and surface energy, and an insulator's band edges, were calculated once beforehand, and aren't among this design's timed runs.", "check_against_measurements": {"summary": "No measurement of wetting was found for these crystals, so the values are unchecked. On insulating oxides and halides, the same method's changes were 0.73 J/m² off, against 0.84 for predicting none.", "properties": {}}, "warnings": ["This face's ending names its highest atoms, or an ionic crystal's highest cation, which needn't make up its whole outer plane."], "work_of_adhesion_J_per_m2": 0.93, "work_to_part_J_per_m2": 1.27, "work_to_part_before_sides_relax_J_per_m2": 1.49, "work_to_part_by_PET_MAD_J_per_m2": 1.05, "given_back_as_sides_relax_J_per_m2": {"film": 0.18, "ceramic": 0.04}, "contact_angle_degrees": 0, "metal_surface_energy_J_per_m2": 0.47, "ceramic_surface_energy_mean_of_both_faces_J_per_m2": 3.19, "first_layer_above_highest_ceramic_atom_angstrom": 2.17, "first_layer_to_nearest_ceramic_atom": {"Pb–Mo": {"least_angstrom": 3.0, "mean_angstrom": 3.16, "film_atoms": 8, "film_atoms_near_the_least": 8, "near_means_within_angstrom": 0.35}, "Pb–Si": {"least_angstrom": 2.83, "mean_angstrom": 2.9, "film_atoms": 8, "film_atoms_near_the_least": 8, "near_means_within_angstrom": 0.35}}, "in_the_top_angstrom_of_a_cell_of_the_bare_face": "2 Si and 2 Mo", "area_angstrom2": 100.8, "film_principal_strains": [0.0436, -0.0161], "angle_as_laid_between_film_shortest_in_plane_bond_and_face_shortest_repeat_degrees": 46.7, "k_mesh": [5, 2, 1], "crystals": ["Mo₃Si is indexed in Pm-3n, with a = 4.874 Å, as DFT relaxed it. It started from the Crystallography Open Database's entry 1539541, which PET-MAD relaxed first."], "structure_relaxed_by_PET_MAD": {"cell_angstrom": [[0.0, 4.874, 0.0], [-20.679, 0.0, 0.0], [0.0, 0.0, 29.954]], "elements": ["Mo", "Mo", "Mo", "Mo", "Mo", "Mo", "Mo", "Mo", "Mo", "Mo", "Mo", "Mo", "Mo", "Mo", "Mo", "Mo", "Mo", "Mo", "Si", "Si", "Si", "Si", "Si", "Si", "Mo", "Mo", "Mo", "Mo", "Mo", "Mo", "Mo", "Mo", "Mo", "Mo", "Mo", "Mo", "Mo", "Mo", "Mo", "Mo", "Mo", "Mo", "Si", "Si", "Si", "Si", "Si", "Si", "Mo", "Mo", "Mo", "Mo", "Mo", "Mo", "Mo", "Mo", "Mo", "Mo", "Mo", "Mo", "Mo", "Mo", "Mo", "Mo", "Mo", "Mo", "Si", "Si", "Si", "Si", "Si", "Si", "Pb", "Pb", "Pb", "Pb", "Pb", "Pb", "Pb", "Pb", "Pb", "Pb", "Pb", "Pb", "Pb", "Pb", "Pb", "Pb", "Pb", "Pb", "Pb", "Pb", "Pb", "Pb", "Pb", "Pb", "Pb", "Pb", "Pb", "Pb", "Pb", "Pb", "Pb", "Pb"], "positions_angstrom": [[-2.799, 2.409, 5.5], [-9.692, 2.409, 5.5], [-16.585, 2.409, 5.5], [-0.647, 0.02, 5.501], [-7.54, 0.02, 5.501], [-14.433, 0.02, 5.501], [-5.171, 1.219, 6.388], [-12.064, 1.219, 6.388], [-18.957, 1.219, 6.388], [-5.169, 3.656, 6.397], [-12.062, 3.656, 6.397], [-18.955, 3.656, 6.397], [-0.917, 2.439, 6.957], [-7.81, 2.439, 6.957], [-14.703, 2.439, 6.957], [-2.529, 4.873, 6.958], [-9.422, 4.873, 6.958], [-16.315, 4.873, 6.958], [-0.007, 0.001, 8.002], [-6.9, 0.001, 8.002], [-13.793, 0.001, 8.002], [-3.439, 2.436, 8.001], [-10.332, 2.436, 8.001], [-17.225, 2.436, 8.001], [-6.081, 2.437, 8.815], [-12.974, 2.437, 8.815], [-19.867, 2.437, 8.815], [-4.259, 4.874, 8.815], [-11.152, 4.874, 8.815], [-18.045, 4.874, 8.815], [-1.723, 1.218, 9.665], [-8.616, 1.218, 9.665], [-15.509, 1.218, 9.665], [-1.723, 3.656, 9.665], [-8.616, 3.656, 9.665], [-15.509, 3.656, 9.665], [-4.335, 2.442, 10.564], [-11.227, 2.433, 10.564], [-18.122, 2.438, 10.566], [-6.005, 0.001, 10.567], [-12.898, -0.003, 10.564], [-19.792, 0.005, 10.566], [-3.436, 4.882, 11.422], [-10.33, 4.872, 11.428], [-17.228, 4.873, 11.427], [-6.894, 2.437, 11.428], [-13.792, 2.436, 11.429], [-20.685, 2.446, 11.423], [-2.511, 2.446, 12.256], [-9.404, 2.431, 12.255], [-16.297, 2.429, 12.255], [-0.933, 4.885, 12.26], [-7.829, 4.868, 12.258], [-14.72, 4.87, 12.256], [-5.157, 1.222, 13.094], [-12.062, 1.209, 13.096], [-18.967, 1.222, 13.096], [-5.156, 3.659, 13.095], [-12.061, 3.645, 13.095], [-18.967, 3.658, 13.098], [-0.733, 2.46, 14.076], [-7.62, 2.428, 14.065], [-14.507, 2.418, 14.086], [-2.711, 0.022, 14.078], [-9.617, -0.017, 14.086], [-16.504, -0.01, 14.066], [-0.108, 0.03, 14.639], [-6.964, 0.005, 14.605], [-13.852, -0.045, 14.619], [-3.334, 2.464, 14.638], [-10.274, 2.394, 14.622], [-17.155, 2.44, 14.607], [-10.834, 3.933, 16.977], [-8.416, 6.136, 16.826], [-15.669, 3.685, 16.83], [-13.204, 6.381, 16.929], [-21.138, 3.026, 17.016], [-18.514, 5.503, 16.419], [-26.268, 3.101, 16.421], [-23.645, 5.469, 17.017], [-10.717, 6.019, 19.568], [-8.194, 3.498, 19.372], [-15.822, 5.941, 19.355], [-13.332, 3.565, 19.556], [-21.014, 5.522, 19.368], [-18.473, 3.138, 19.132], [-26.283, 5.639, 19.166], [-23.723, 3.095, 19.374], [-10.729, 3.431, 21.978], [-8.144, 5.868, 21.978], [-15.899, 3.431, 21.978], [-13.314, 5.868, 21.978], [-21.068, 3.431, 21.978], [-18.484, 5.868, 21.978], [-26.238, 3.431, 21.978], [-23.653, 5.868, 21.978], [-10.729, 5.868, 24.454], [-8.144, 3.431, 24.454], [-15.899, 5.868, 24.454], [-13.314, 3.431, 24.454], [-21.068, 5.868, 24.454], [-18.484, 3.431, 24.454], [-26.238, 5.868, 24.454], [-23.653, 3.431, 24.454]]}, "structure_relaxed_by_DFT": {"cell_angstrom": [[0.0, 4.874, 0.0], [-20.679, 0.0, 0.0], [0.0, 0.0, 29.954]], "elements": ["Mo", "Mo", "Mo", "Mo", "Mo", "Mo", "Mo", "Mo", "Mo", "Mo", "Mo", "Mo", "Mo", "Mo", "Mo", "Mo", "Mo", "Mo", "Si", "Si", "Si", "Si", "Si", "Si", "Mo", "Mo", "Mo", "Mo", "Mo", "Mo", "Mo", "Mo", "Mo", "Mo", "Mo", "Mo", "Mo", "Mo", "Mo", "Mo", "Mo", "Mo", "Si", "Si", "Si", "Si", "Si", "Si", "Mo", "Mo", "Mo", "Mo", "Mo", "Mo", "Mo", "Mo", "Mo", "Mo", "Mo", "Mo", "Mo", "Mo", "Mo", "Mo", "Mo", "Mo", "Si", "Si", "Si", "Si", "Si", "Si", "Pb", "Pb", "Pb", "Pb", "Pb", "Pb", "Pb", "Pb", "Pb", "Pb", "Pb", "Pb", "Pb", "Pb", "Pb", "Pb", "Pb", "Pb", "Pb", "Pb", "Pb", "Pb", "Pb", "Pb", "Pb", "Pb", "Pb", "Pb", "Pb", "Pb", "Pb", "Pb"], "positions_angstrom": [[-2.799, 2.409, 5.5], [-9.692, 2.409, 5.5], [-16.585, 2.409, 5.5], [-0.647, 0.02, 5.501], [-7.54, 0.02, 5.501], [-14.433, 0.02, 5.501], [-5.171, 1.219, 6.388], [-12.064, 1.219, 6.388], [-18.957, 1.219, 6.388], [-5.169, 3.656, 6.397], [-12.062, 3.656, 6.397], [-18.955, 3.656, 6.397], [-0.917, 2.439, 6.957], [-7.81, 2.439, 6.957], [-14.703, 2.439, 6.957], [-2.529, 4.873, 6.958], [-9.422, 4.873, 6.958], [-16.315, 4.873, 6.958], [-0.007, 0.001, 8.002], [-6.9, 0.001, 8.002], [-13.793, 0.001, 8.002], [-3.439, 2.436, 8.001], [-10.332, 2.436, 8.001], [-17.225, 2.436, 8.001], [-6.081, 2.437, 8.815], [-12.974, 2.437, 8.815], [-19.867, 2.437, 8.815], [-4.259, 4.874, 8.815], [-11.152, 4.874, 8.815], [-18.045, 4.874, 8.815], [-1.723, 1.218, 9.665], [-8.616, 1.218, 9.665], [-15.509, 1.218, 9.665], [-1.723, 3.656, 9.665], [-8.616, 3.656, 9.665], [-15.509, 3.656, 9.665], [-4.319, 2.44, 10.54], [-11.215, 2.432, 10.538], [-18.108, 2.439, 10.541], [-6.016, 0.002, 10.54], [-12.909, -0.004, 10.538], [-19.804, 0.004, 10.541], [-3.425, 4.883, 11.413], [-10.324, 4.864, 11.414], [-17.223, 4.873, 11.411], [-6.9, 2.435, 11.409], [-13.798, 2.428, 11.412], [-20.697, 2.447, 11.413], [-2.508, 2.451, 12.264], [-9.4, 2.426, 12.251], [-16.285, 2.43, 12.253], [-0.935, 4.888, 12.264], [-7.837, 4.867, 12.252], [-14.721, 4.863, 12.252], [-5.161, 1.224, 13.072], [-12.058, 1.206, 13.08], [-18.964, 1.226, 13.078], [-5.157, 3.662, 13.075], [-12.063, 3.642, 13.081], [-18.961, 3.662, 13.074], [-0.719, 2.459, 14.094], [-7.603, 2.432, 14.053], [-14.485, 2.415, 14.096], [-2.723, 0.021, 14.095], [-9.635, -0.022, 14.096], [-16.516, -0.002, 14.054], [-0.085, 0.031, 14.642], [-6.96, 0.003, 14.59], [-13.851, -0.035, 14.618], [-3.357, 2.466, 14.641], [-10.268, 2.4, 14.617], [-17.159, 2.445, 14.593], [-10.835, 3.859, 16.979], [-8.391, 6.074, 16.779], [-15.689, 3.63, 16.777], [-13.24, 6.282, 16.984], [-21.156, 3.121, 17.013], [-18.509, 5.612, 16.47], [-26.265, 3.213, 16.478], [-23.633, 5.562, 17.019], [-10.689, 5.948, 19.52], [-8.231, 3.499, 19.277], [-15.809, 5.936, 19.269], [-13.358, 3.506, 19.518], [-21.013, 5.576, 19.329], [-18.533, 3.132, 19.052], [-26.242, 5.624, 19.088], [-23.735, 3.143, 19.331], [-10.73, 3.421, 21.845], [-8.145, 5.858, 21.845], [-15.9, 3.421, 21.845], [-13.315, 5.858, 21.845], [-21.07, 3.421, 21.845], [-18.485, 5.858, 21.845], [-26.24, 3.421, 21.845], [-23.655, 5.858, 21.845], [-10.73, 5.858, 24.322], [-8.145, 3.421, 24.322], [-15.9, 5.858, 24.322], [-13.315, 3.421, 24.322], [-21.07, 5.858, 24.322], [-18.485, 3.421, 24.322], [-26.24, 5.858, 24.322], [-23.655, 3.421, 24.322]]}, "work_of_adhesion_is_capped": "The calculated work to part is larger than the metal's own work of cohesion, so the work of adhesion is the latter. The work to part is the interface's, and a margin of under about 0.1 J/m² doesn't settle which would break first.", "run_times": ["search of a film's placings with PET-MAD (104 atoms): 66 s on 16 vCPUs (AMD EPYC).", "r²SCAN+rVV10 relaxation of a slab, 5 runs (32 to 104 atoms): 58 to 658 s each on 16 vCPUs (AMD EPYC, Intel Xeon)."]}